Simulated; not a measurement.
{"formula": "MnGa2F6", "space_group": "C2/c", "property": "surface energy and band edges", "of": {"face": "(1 1 0)", "terminations": ["F, with Ga at 0.37 Å and F at 0.81 Å beneath it as cut", "MnF, with 2 F at 0.29 Å beneath it as cut"]}, "method": {"name": "r²SCAN+U (U = 1.7 eV on Mn) on a slab, with HSE06 for the band edges that are marked so", "program": "dft", "known_error": "Magnets with a gap are untested, and on ten faces of other crystals ionisation energies were on average 0.8 eV too low in r²SCAN and 0.4 eV off in HSE06, and up to 1.7 and 1.1 too low. No slab in those tests had a U."}, "notes": ["The slab was started in the crystal's magnetic order, and no other was tried at the face.", "The band edges are the crystal's own, and leave out the face's states in the gap, which either side may hold.", "The moments are sizes, for each element's outermost atoms, however deep those lie. Each is within a sphere whose radius is about 0.4 of its atom's shortest bond, so a change in that bond at the face changes the value by that alone.", "The cut breaks 4.6 Mn–F (2.10 to 2.12 Å) and 2.3 Ga–F (1.83 Å) bonds per nm², for the two new faces together.", "The slab's two sides differ, so its energy and stress are their means, and any pair of numbers is in the order of the terminations.", "With a U, the d or f electrons at a face may have several states, and no other was sought.", "The slab is bare and stoichiometric. A learned potential (PET-OMat) chose its cut and starting positions, from which r²SCAN+U relaxed it, with its middle held. A reconstruction may have been missed.", "The remaining notes are on the crystal's structure and ground state.", "In our tests on five chlorides and bromides, the gap in r²SCAN with a U was up to 1.5 eV too narrow. We have tested no fluoride, whose gap may be several eV too narrow.", "r²SCAN+U can choose the wrong magnetic order, or give one to a crystal that really has none."], "structure": {"cell": {"a": 10.929, "b": 7.982, "c": 6.862, "beta": 116.13}, "sites": [["Mn", "4e", 0, 0.2355, 0.25], ["Ga", "8f", 0.2125, 0.1708, 0.8358], ["F", "8f", 0.0713, 0.2527, 0.5903], ["F", "8f", 0.1428, 0.0415, 0.3032], ["F", "8f", 0.1608, 0.3851, 0.2614]], "relaxed_in": "r²SCAN+U (U = 1.7 eV on Mn)", "starting_structure": "a calculated one from the Alexandria database", "slab": {"atoms": 108, "thickness_A": 18.6, "surface_cell": {"a": 6.86, "b": 12.81, "gamma": 99.2}}}, "values": {"mean_surface_energy_J_per_m2": 0.51, "ionisation_energy_eV": [8.0, 6.33], "electron_affinity_eV": [3.69, 2.02], "ionisation_energy_hse06_eV": [8.73, 7.04], "electron_affinity_hse06_eV": [3.35, 1.66], "filled_surface_states_above_valence_top_eV": 0.42, "empty_surface_states_below_conduction_bottom_eV": 0.17, "mean_tensile_surface_stress_averaged_over_directions_N_per_m": 0.4, "outer_atoms_move_out_from_slab_middle_A": [{"F": -0.17}, {"F": 0.22, "Mn": -0.2}], "moment_within_spheres_of_topmost_atoms_μB": [{"Mn": 4.23}, {"Mn": 4.1}], "their_moment_within_spheres_in_the_crystal_μB": [{"Mn": 4.26}, {"Mn": 4.26}]}, "ground_state": {"method": "r²SCAN+U", "program": "dft", "energy_above_hull_meV_per_atom": 30, "magnetic_order": "antiferromagnetic"}, "notes_on_the_results": {"notes": ["Relaxing forms new Ga–F bonds of 2.02 Å in place of severed ones."]}, "run_times": {"this_property": ["The learned potential PET-OMat, first guess at the structure, which DFT may not use (36 atoms): 10 s on 4 vCPUs (AMD EPYC).", "The learned potential PET-OMat, screening and relaxations of candidate slabs, 5 runs: from 8 s (at most 96 atoms) to 11 min (at most 200 atoms, 10 faces) on 16 vCPUs, summing to 20 min.", "r²SCAN+U relaxation in a fixed cell (72 atoms, 6 k-points, spin-polarised, cell with vacuum, 9 steps): 2.7 min on 16 vCPUs (Intel Xeon).", "r²SCAN+U single point, 3 runs (spin-polarised): from 19 s (36 atoms, 24 k-points) to 45 s (72 atoms, 6 k-points, cell with vacuum) on 16 vCPUs (AMD EPYC), summing to 86 s.", "r²SCAN+U single point (36 atoms, 20 k-points, spin-polarised): 40 s on 4 vCPUs (Intel Xeon 6975P-C).", "r²SCAN+U relaxation in a fixed cell, 7 runs (spin-polarised, cell with vacuum): from 1.7 min (108 atoms, 4 k-points, 6 steps) to 13 min (144 atoms, 4 k-points, 12 steps) on 16 vCPUs, summing to 39 min.", "r²SCAN+U relaxation in a fixed cell, 2 runs (spin-polarised, cell with vacuum): 6 s (72 atoms, 6 k-points, 6 steps) and 9 s (108 atoms, 4 k-points, 9 steps) on one H100 GPU.", "r²SCAN+U single point, 13 runs (spin-polarised, cell with vacuum): from 17 s (72 atoms, 4 k-points) to 4.0 min (108 atoms, 6 k-points) on 16 vCPUs, summing to 20 min.", "r²SCAN+U single point (72 atoms, 6 k-points, spin-polarised, cell with vacuum): 92 s on 4 vCPUs (AMD EPYC 9R45).", "r²SCAN+U single point with band energies, 7 runs (spin-polarised): from 9 s (36 atoms, 12 k-points, bands at 1 k-point) to 9.5 min (144 atoms, 4 k-points, bands at 14 k-points, cell with vacuum) on 16 vCPUs (Intel Xeon), summing to 35 min.", "HSE06 single point with band energies (36 atoms, 12 k-points, bands at 2 k-points, spin-polarised): 1.7 min on 16 vCPUs (Intel Xeon).", "HSE06 single point, 4 runs (spin-polarised, cell with vacuum): from 3.4 min (72 atoms, 2 k-points) to 13 min (108 atoms, 4 k-points) on 16 vCPUs (Intel Xeon), summing to 27 min.", "Together these used 39 vCPU-hours and 15 s of an H100.", "These runs were for 5 cuts of its faces together."]}}